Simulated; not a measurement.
{"formula": "CaAl12O19", "space_group": "P6_3mc", "property": "piezoelectric response", "method": {"name": "r²SCAN, from the Berry phases and stresses of strained cells, the Born charges and the vibrations at Γ, at 0 K", "program": "dft", "known_error": "In our tests of r²SCAN on three crystals like wurtzite, d₃₃ was 2 to 20% from the measured one, and a soft crystal's coefficients, or those whose electrons' and atoms' parts largely cancel, can be much further off."}, "notes": ["The coefficients are the independent ones of one domain, in Voigt's notation, with x along a and y in the plane of a and b. e is for a held strain, and d for a free crystal. Both change sign in the inverted crystal.", "The remaining notes are on the crystal's structure and ground state.", "The gap in r²SCAN is typically 20 to 30% too narrow, by our tests."], "caution": "Some of these results are doubtful; see the notes after them.", "structure": {"cell": {"a": 5.557, "c": 21.905}, "sites": [["Ca", "2b", "1/3", "2/3", 0.0007], ["Al", "2a", 0, 0, 0.0143], ["Al", "2a", 0, 0, 0.2553], ["Al", "2b", "1/3", "2/3", 0.2832], ["Al", "2b", "1/3", "2/3", 0.4466], ["Al", "2b", "1/3", "2/3", 0.5644], ["Al", "2b", "1/3", "2/3", 0.7271], ["Al", "6c", 0.1677, 0.8323, 0.8645], ["Al", "6c", 0.1693, 0.8307, 0.1463], ["O", "2a", 0, 0, 0.1048], ["O", "2a", 0, 0, 0.4027], ["O", "2b", "1/3", "2/3", 0.2005], ["O", "2b", "1/3", "2/3", 0.8097], ["O", "6c", 0.1547, 0.8453, 0.7026], ["O", "6c", 0.1556, 0.8444, 0.3067], ["O", "6c", 0.1811, 0.8189, 0.5059], ["O", "6c", 0.4965, 0.5035, 0.9047], ["O", "6c", 0.497, 0.503, 0.1064]], "relaxed_in": "r²SCAN", "starting_structure": "a calculated one from the Alexandria database"}, "values": {"largest_longitudinal_e_C_per_m2": 0.84, "largest_longitudinal_d_pC_per_N": 3.5, "largest_shear_d_pC_per_N": 3.9, "size_of_hydrostatic_d_pC_per_N": 2.1, "largest_longitudinal_g_mV_m_per_N": 26.9, "largest_thickness_coupling_k2_percent": 1.9, "largest_shear_thickness_coupling_k2_percent": 1.4, "largest_clamped_film_e31f_C_per_m2": 0.59, "largest_harvesting_figure_GPa": 2.5, "e_C_per_m2": {"e15": -0.3, "e31": -0.07, "e33": 0.84}, "d_pC_per_N": {"d15": -2.8, "d31": -0.7, "d33": 3.5}, "elastic_constants_GPa": {"C11": 417, "C12": 187, "C13": 103, "C33": 278, "C44": 107}}, "ground_state": {"method": "r²SCAN", "program": "dft", "energy_above_hull_meV_per_atom": 2, "magnetic_order": "none"}, "notes_on_the_results": {"notes": ["The longitudinal e is largest in size along c, at +0.84 C/m². Of that, +0.01 comes from the electrons with the atoms held, and +0.83 from the atoms' shifts, to which the vibration at 184 cm⁻¹ (62% Al, 21% O and 17% Ca, by kinetic energy) gives +1.53.", "A plate's most nearly longitudinal thickness vibration has a coupling k² of up to 1.9%, with the plate's normal along c. Along it, the static permittivity with the cell held is 14.6, and the stiffness against stretching is 278 GPa. A shear thickness vibration's k² is up to 1.4%, with the normal along any direction 29° from c. Its motion is along (x, y, z) = (0.81, 0.00, −0.59) if the normal lies between x and z, with an e of 0.46 C/m² in size and a stiffness at zero field of 115 GPa. The static permittivity along that normal is 14.9.", "In a film that its substrate holds in the plane, the transverse coefficient e₃₁,f, which is the charge on its faces for a stretch in the plane, is up to 0.59 C/m² in size, with the film's normal along any direction 56° from c. With that normal, e₃₁,f is +0.59 C/m² for a stretch along (x, y, z) = (−0.56, 0.00, 0.83) if the normal lies between x and z, against +0.03 for one across that. Of the +0.59, 0.00 comes from the electrons with the atoms held, and +0.59 from the atoms' shifts, to which the vibration at 184 cm⁻¹ (62% Al, 21% O and 17% Ca, by kinetic energy) gives +0.55. The harvesting figure e₃₁,f²/ε is up to 2.5 GPa, with the normal along any direction 55° from c, where the film's relative permittivity is 15.4.", "In size, the largest longitudinal d is 3.5 pC/N, along c. The largest voltage coefficient g of a plate with electrodes on its faces, which is d over the free crystal's permittivity, both along its normal, is 26.9 mV m/N, along c. The largest shear coefficient of any cut is 3.9 pC/N in size, with the field along any direction 31° from c, and the shear in a plane that contains the field. The hydrostatic coefficient, which is the polarisation that an equal pressure on all sides gives, is 2.1 pC/N in size. For a field along the polar axis, in whichever sense gives the larger result, the least of the three principal strain coefficients is −0.7 pC/N. That is no further from zero than its error of 0.8 pC/N, so its sign isn't settled."]}, "run_times": {"this_property": ["r²SCAN DFPT Γ-point phonons, permittivity and Born charges with their ground state (64 atoms, 32 k-points, further k-points of its own for the field's response): 2.3 min on 16 vCPUs (AMD EPYC).", "r²SCAN single point with Berry-phase polarisation, 5 runs (64 atoms, 50 k-points): 22 to 49 s each on 16 vCPUs (Intel Xeon), summing to 3.0 min.", "Together these used 85 vCPU-minutes."]}}